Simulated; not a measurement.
{"defect": "interstitial N", "stack": "amorphous Al₂O₃ between W(110) electrodes with 6.2 more O per nm²", "series": ["Interstitial N, in a stack of amorphous Al₂O₃ between W(110) electrodes with 6.2 more O per nm², by its depth", "Interstitials at interface 1, in a stack of amorphous Al₂O₃ between W(110) electrodes with 6.2 more O per nm², by the element", "Interstitial N at the interface, for amorphous Al₂O₃ between electrodes, by the electrode"], "model": "The clean cell has 259 atoms and an area of 114 Å², with sides of 10.4 and 11.0 Å. It repeats the electrode and the oxide with no vacuum, so it's a shorted capacitor with two interfaces, whose outer planes of metal are 19.1 Å apart. The electrode is 5 atomic planes of bcc W(110). It has r²SCAN's lattice. The oxide has 7 O atoms beyond its formula for each interface. So thin a glass lies partly in layers along the electrodes. The learned potential PET-MAD melted the oxide and cooled it over 19 ps to its bulk's density, with springs that kept the electrode whole and the layers from mixing. r²SCAN took the lowest of 3 such stacks, tried 14 local disturbances on it (none of the last round lowered it by over 0.06 eV), and relaxed its atoms and period. It is one model, and a real interface has many structures. A barrier comes from a straight line through the oxide's inner potentials, extended towards the metal, though in a glass they can bend. ", "method": "Plane-wave PAW DFT, with waves that fade out about a cutoff of 510 eV and end at 561, a shifted 2×2×1 k-mesh and 0.2 eV of Gaussian smearing, extrapolated to none. The meta-GGA r²SCAN relaxed all the atoms. The screened hybrid HSE06, the meta-GGA LAK and the GGA PBEsol are single points on its structures. Each functional's last run had a search for lower electronic states, and a free spin unless a note says otherwise. A hybrid gives the oxide the widest gap of these, and is the least suited to the metal. The learned potential PET-MAD tried it in 14 voids of this region, and relaxed 30 more starts around the best. r²SCAN relaxed 4 of the resulting forms. Before r²SCAN's lowest form was chosen, another learned potential relaxed 64 distortions of the best so far, and r²SCAN relaxed 1 of the new forms that it gave. The lattice is the clean stack's. Every formation energy includes r²SCAN's step to a 4×4×1 mesh, which is +0.00 eV. The oxide's band edges are its bulk's in the same functional, lined up by the potential at its inner atoms. A glass's lie in the tails of its bands. The cell is neutral, so any charge on the defect comes from the electrodes, whose Fermi level sets it. Every value is for this cell's 8.8 × 10¹³ defects per cm², with no correction to a lone defect. Inside the oxide that density favours smaller charges, lowers a positive defect's levels and raises a negative one's. No value has vibrations or temperature.", "known_errors": "Against 10 measured barriers for electrons, in stacks with stoichiometric interfaces, HSE06 was 1.34 eV off on average (42% of their size), mostly too low. That failed our check, as it did no better between like cases than predicting no change. Against 8 measured barriers for electrons, in stacks with oxidised interfaces, HSE06 was 0.80 eV off on average (25% of their size), mostly too low. That failed our check, as it did no better between like cases than predicting no change. A defect's shift of the barrier had the measured sign in 9 of 9 cases in HSE06, as a median over sites, though 7 of those medians were under 0.1 eV. No formation energy or size of a shift was checked. Where this model's barriers differ from a real gate's, a defect inside the oxide can take another charge there, and its energy differs by about its charge times that. In r²SCAN, doubling the cell's area (at one k-point) lowered the formation energies of charged defects inside the oxide by 0.07 to 0.21 eV in HfO₂ (four cases, averaging 3.5% of their mean size) and by 0.4 to 0.5 eV in SiO₂ (three, 23%). It moved two in amorphous Al₂O₃ by −0.1 and +0.7 eV, the second of which had rebuilt the small cell's glass, and two at an interface by up to 0.06 eV. A harder search, from other random starts, agreed within 0.02 eV in 22 of 23 sampled cases, and lowered one O vacancy in a glass by 1.4 eV (23%). Both used only PET-MAD. Further starts from another learned potential lowered 5 of 50 cases by over 0.1 eV, by a median of 0.4 eV (19%) and up to 4.8, and the method says whether this case had those. No search annealed, so a lower form can still be missed, above all in a glass.", "notes": ["In r²SCAN the bonding also changed over 5 Å from the defect (Al102–O181 and Al163–O195), which is particular to this model, and the bands' shifts include that dipole. Atoms there moved by up to 0.9 Å, so in another cell the energy could differ by half an eV or more.", "The barrier's shift is this form's, and not the defect's in general. In r²SCAN another form, in which no atom has left its site, is 0.05 eV higher, and at this cell's density shifts it by +0.36 eV instead of +0.15."], "conventions": "A formation energy exchanges atoms with N₂ molecules. Edges and peaks count from the Fermi level, and the near atoms' places from the defect, with z rising through the oxide from interface 1 to 2. The barrier runs from the Fermi level to the oxide's conduction edge. The bands' shift fades towards a far electrode because the two are shorted. The barrier's shift follows that of the bands back to the nearer interface, and a positive one raises the electrode's effective work function. A peak is one in the density of Kohn–Sham states on the oxide's atoms near the defect, between −5 and +2.8 eV, and isn't a charge transition level. An orbital of both spins that lay wholly on those atoms would count as two states.", "formation_energy_eV": {"HSE06": -1.94, "LAK": -1.66, "r²SCAN": -1.97, "PBEsol": -2.22}, "electron_barrier_of_the_clean_interface_eV": {"HSE06": 1.41, "LAK": 1.11, "r²SCAN": 1.11, "PBEsol": 0.68}, "shift_of_that_barrier_eV": {"HSE06": 0.16, "LAK": 0.16, "r²SCAN": 0.15, "PBEsol": 0.13}, "agreement_of_the_functionals": {"formation_energy": "the same sign in all, with a spread of 0.56 eV, or 29% of its mean size", "shift_of_the_barrier": "the same sign in all, with a spread of 0.03 eV, or 20% of its mean size"}, "relaxed_structure": {"r²SCAN": {"bonds_angstrom": {"N260": {"Al141": 1.86, "W79": 2.04, "W72": 2.1, "W75": 2.11}}, "new_bonds_between_host_atoms_angstrom": {"W68–O244": 2.15, "W72–O248": 2.24, "W73–O244": 2.12, "W76–O181": 2.19, "Al153–O244": 1.9}, "broken_bonds_angstrom": {"W73–O225": 3.37, "W74–O220": 2.86, "W75–O244": 3.73, "W79–O244": 4.32, "Al102–O181": 2.51, "Al141–O244": 2.83, "Al163–O195": 2.54}, "largest_move_of_a_host_atom_angstrom": {"within 5 Å": 2.76, "beyond": 0.91}, "near_atoms_angstrom": {"N260": [0.0, 0.0, 0.0], "Al141": [-0.51, 0.33, 1.75], "W79": [0.95, -1.19, -1.36], "W72": [-1.62, -0.52, -1.23], "W75": [0.76, 1.6, -1.14], "O246": [2.2, 1.38, 0.34], "O121": [-0.97, -1.27, 2.19], "O244": [-2.68, 0.72, -0.02], "O251": [-0.25, 2.86, 0.29], "Al91": [2.31, 0.2, 1.72], "O191": [0.86, 0.96, 2.68], "O99": [-1.62, 1.61, 2.18], "O248": [-2.43, -2.1, 0.14], "W68": [-1.91, 2.38, -1.14], "O210": [1.86, -1.44, 2.36], "W55": [-0.39, 0.57, -3.46], "Al150": [0.26, -2.55, 2.63]}}}, "other_minima_without_the_electronic_search": {"r²SCAN": [{"eV_higher": 0.05, "bonded_to": "three W and one Al"}, {"eV_higher": 0.23, "bonded_to": "three W and one Al"}]}, "electrons": {"HSE06": {"oxide_edges_nearest_the_defect_in_the_clean_stack_eV": {"valence": -4.03, "conduction": 1.41}, "those_edges_as_the_layer_of_defects_shifts_them_eV": {"valence": -3.86, "conduction": 1.57}, "peaks_that_it_adds_in_that_gap": "none found", "bader_electrons_gained_by_the_electrode": -1.32, "bader_charges": {"N260": -1.73, "Al141": 2.55, "W79": 0.41, "W72": 0.9, "W75": 0.95}, "their_changes_from_the_clean_stack": {"Al141": -0.02, "W79": 0.14, "W72": 0.59, "W75": 0.1}, "spin_on_the_near_atoms_muB": 0.0, "shift_of_the_oxide's_bands_eV_by_distance_from_that_interface": {"4 Å": 0.15, "7 Å": 0.12, "10 Å": 0.06, "13 Å": 0.05, "15 Å": 0.02}}, "LAK": {"oxide_edges_nearest_the_defect_in_the_clean_stack_eV": {"valence": -3.38, "conduction": 1.11}, "those_edges_as_the_layer_of_defects_shifts_them_eV": {"valence": -3.21, "conduction": 1.28}, "peaks_that_it_adds_in_that_gap": "none found", "bader_electrons_gained_by_the_electrode": -1.39, "bader_charges": {"N260": -1.78, "Al141": 2.57, "W79": 0.43, "W72": 0.91, "W75": 0.96}, "their_changes_from_the_clean_stack": {"Al141": -0.01, "W79": 0.17, "W72": 0.61, "W75": 0.11}, "spin_on_the_near_atoms_muB": 0.0, "shift_of_the_oxide's_bands_eV_by_distance_from_that_interface": {"4 Å": 0.14, "7 Å": 0.12, "10 Å": 0.06, "13 Å": 0.05, "15 Å": 0.02}}, "r²SCAN": {"oxide_edges_nearest_the_defect_in_the_clean_stack_eV": {"valence": -3.26, "conduction": 1.11}, "those_edges_as_the_layer_of_defects_shifts_them_eV": {"valence": -3.1, "conduction": 1.27}, "peaks_that_it_adds_in_that_gap": "none found", "bader_electrons_gained_by_the_electrode": -1.3, "bader_charges": {"N260": -1.72, "Al141": 2.56, "W79": 0.39, "W72": 0.88, "W75": 0.93}, "their_changes_from_the_clean_stack": {"Al141": -0.02, "W79": 0.14, "W72": 0.6, "W75": 0.09}, "spin_on_the_near_atoms_muB": 0.0, "shift_of_the_oxide's_bands_eV_by_distance_from_that_interface": {"4 Å": 0.14, "7 Å": 0.12, "10 Å": 0.06, "13 Å": 0.05, "15 Å": 0.02}}, "PBEsol": {"oxide_edges_nearest_the_defect_in_the_clean_stack_eV": {"valence": -2.94, "conduction": 0.68}, "those_edges_as_the_layer_of_defects_shifts_them_eV": {"valence": -2.8, "conduction": 0.82}, "peaks_that_it_adds_in_that_gap": "none found", "bader_electrons_gained_by_the_electrode": -1.22, "bader_charges": {"N260": -1.64, "Al141": 2.5, "W79": 0.36, "W72": 0.85, "W75": 0.89}, "their_changes_from_the_clean_stack": {"Al141": -0.02, "W79": 0.11, "W72": 0.58, "W75": 0.08}, "spin_on_the_near_atoms_muB": 0.0, "shift_of_the_oxide's_bands_eV_by_distance_from_that_interface": {"4 Å": 0.12, "7 Å": 0.1, "10 Å": 0.05, "13 Å": 0.04, "15 Å": 0.02}}}, "run_times": ["survey of an interstitial's places with the learned potential PET-MAD (260 atoms): 169 s on 16 vCPUs (Intel Xeon).", "search of the defect's forms with the learned potential PET-MAD (260 atoms): 287 s on 16 vCPUs (Intel Xeon).", "relaxation with r²SCAN, 6 runs (259 to 260 atoms): 66 to 550 s each on 16 vCPUs (AMD EPYC, AMD EPYC 9755, AMD EPYC 9R45, Intel Xeon 6975P-C).", "single point with r²SCAN, 2 runs (259 atoms): 133 to 381 s each on 32 vCPUs (AMD EPYC).", "relaxations with a learned potential, and not DFT (260 atoms): 13 s on one shared H100.", "single point with r²SCAN, 2 runs (260 atoms): 15 to 41 s each on one H100.", "relaxation with r²SCAN (259 atoms): 16 s on one H100.", "single point with HSE06 (259 atoms): 115 s on one H200.", "single point with HSE06 (260 atoms): 10,254 s on 60 vCPUs (Intel Xeon).", "single point with LAK, 2 runs (259 to 260 atoms): 511 to 1,870 s each on 32 vCPUs (AMD EPYC, AMD EPYC 9755).", "single point with PBEsol, 2 runs (259 to 260 atoms): 203 to 1,035 s each on 32 vCPUs (AMD EPYC, AMD EPYC 9755)."]}